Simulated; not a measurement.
{"material": "amorphous W₇₈Ca₂₂", "family": "amorphous metals", "design": {"base": "W", "second": "Ca", "second_percent": 22, "third": null, "third_percent": 0, "fourth": null, "fourth_percent": 0}, "nominal_atomic_percent": {"Ca": 22.0, "W": 78.0}, "method": "One cell of this glass, which learned potentials quenched from the melt and DFT then relaxed. One cell's values scatter about the glass's. So fast a quench leaves more disorder than a real glass has, and the composition may really crystallise or unmix. VASP then calculated the cells in r²SCAN at one k-point, without spin. A cell counts as relaxed if no force is over 0.15 eV/Å. For the moduli, our DFT code relaxed the atoms of this cell further, to a tolerance of 0.01 eV/Å, in r²SCAN at one k-point, at VASP's volume and with spin treated as in VASP. Atoms moved by up to 0.61 Å, so the moduli are of a slightly different structure from the other values'. Our DFT code then relaxed the atoms again under each of six strains, at ±1%. A cell gives no moduli if an atom then moves by over 0.15 Å. One k-point is coarse for a metal, so a finer mesh could move the moduli either way. The moduli are Voigt's averages, an upper bound. Neighbours are counted within the mean of their solid-angle shells, and their means are over the atoms. The mean bond length averages each kind of bond's median. The formation energy is from the elements' crystals and molecules, whose runs had their own cutoff and k-meshes, with no correction.", "check_against_measurements": {"summary": "Against measurements on amorphous metals, this method's mean error, and its root-mean-square error in a change, were: density 3% high and 9% (31 cases); Young's modulus 9% low and 17% (58 cases, and 2 with no value). Over amorphous materials of all sorts, they were 1% high and 2% for 50 bond lengths, and 1% high and 13% for 53 coordination numbers. No formation energy or thermal conductivity was compared. Magnetisations were compared almost only for alloys rich in Fe, Co and Ni. The spins start parallel, so a dilute alloy can keep a moment here and really be no ferromagnet, as Co₄₅Y₅₅ did, with 0.12 T. Moduli for which DFT relaxed the atoms under strain, as here, weren't compared with measurements. In those that were, a learned potential proposed how the atoms shift, which relaxes them less fully, and so gives stiffer values. So this record's method is probably further below measured moduli, on average, than that comparison shows.", "properties": {"density": {"bar": "missed, with an error in a change of 9%, against a bar of 5.5% and 80% for predicting no change", "least_change_taken_as_resolved": "10%"}, "Young's modulus": {"bar": "unchecked", "least_change_taken_as_resolved": "22%"}}}, "caution": "Some of these results are doubtful; see the notes after them.", "atoms_in_the_cell": {"Ca": 22, "W": 78}, "density_g_per_cm3": 10.996, "youngs_modulus_gpa": 73.557, "mean_coordination": 12.14, "mean_bond_length_angstrom": 3.095, "formation_energy_ev_per_atom": 0.553, "bulk_modulus_gpa": 71.099, "shear_modulus_gpa": 27.704, "failures": [], "structure_from_the_learned_potential": {"cubic_cell_side_angstrom": 13.301, "positions_angstrom": {"Ca": [[9.539, 6.933, 10.443], [4.995, 3.849, 1.847], [9.573, 0.372, 6.53], [10.076, 10.364, 8.542], [5.357, 5.836, 5.466], [5.863, 7.644, 1.431], [4.21, 0.661, 8.549], [5.47, 1.832, 5.28], [8.614, 3.641, 8.232], [6.684, 7.859, 8.531], [9.694, 2.752, 3.736], [9.825, 5.89, 1.634], [9.577, 6.658, 6.193], [6.009, 0.11, 1.544], [5.647, 2.076, 11.609], [5.736, 11.114, 7.233], [5.436, 5.828, 11.41], [10.779, 3.48, 11.908], [5.377, 10.459, 3.536], [9.33, 10.224, 4.45], [9.739, 0.394, 10.354], [7.068, 11.721, 11.203]], "W": [[0.335, 2.366, 12.884], [3.478, 8.334, 12.31], [0.222, 5.097, 12.885], [0.086, 11.808, 1.782], [12.467, 10.41, 3.921], [12.08, 9.007, 6.125], [2.746, 3.759, 4.459], [7.823, 10.546, 0.824], [2.862, 12.547, 1.848], [13.209, 9.085, 1.784], [12.834, 1.109, 10.657], [9.207, 12.714, 0.167], [2.966, 1.454, 3.198], [3.126, 3.761, 9.749], [0.991, 5.571, 8.47], [3.248, 8.318, 4.591], [1.347, 8.061, 7.113], [0.786, 7.956, 4.195], [12.111, 7.652, 8.417], [12.649, 10.432, 12.941], [12.62, 6.322, 10.715], [2.218, 5.996, 5.797], [12.627, 6.325, 6.172], [12.308, 13.052, 8.395], [12.165, 11.698, 6.137], [11.829, 2.403, 8.517], [12.166, 9.05, 10.709], [5.889, 9.074, 11.893], [0.155, 5.066, 4.037], [0.906, 12.837, 4.231], [0.547, 1.04, 1.811], [0.178, 2.391, 4.024], [11.29, 1.352, 1.628], [12.678, 1.093, 6.157], [0.04, 10.303, 8.443], [0.446, 3.74, 10.531], [1.612, 12.642, 9.794], [2.803, 6.017, 0.46], [3.544, 6.113, 8.426], [2.274, 1.547, 5.839], [3.246, 12.469, 4.93], [2.245, 6.01, 11.088], [10.095, 10.665, 12.23], [11.693, 4.974, 8.51], [4.174, 10.818, 10.559], [2.072, 10.414, 3.23], [12.495, 3.778, 1.802], [1.078, 12.832, 12.641], [11.636, 13.193, 3.807], [1.792, 3.723, 1.807], [11.652, 7.536, 3.813], [2.632, 8.247, 1.792], [2.791, 6.009, 3.119], [8.643, 8.646, 12.916], [1.374, 8.089, 9.775], [3.901, 8.459, 7.091], [1.415, 12.667, 7.114], [3.043, 1.491, 0.448], [11.566, 7.632, 12.884], [10.483, 8.962, 1.599], [0.236, 6.453, 1.81], [12.366, 11.734, 10.665], [2.133, 10.427, 0.408], [11.762, 13.199, 12.912], [2.377, 1.579, 11.067], [1.234, 1.81, 8.458], [1.602, 10.348, 11.099], [2.777, 10.586, 8.265], [3.659, 12.648, 12.246], [3.138, 3.757, 7.168], [3.983, 8.378, 9.714], [11.388, 3.661, 6.2], [2.812, 3.786, 12.435], [1.37, 10.347, 5.791], [10.743, 11.526, 1.788], [0.535, 3.729, 6.505], [4.869, 10.611, 0.297], [0.839, 7.973, 12.674]]}}, "structure_relaxed_by_dft": {"cubic_cell_side_angstrom": 13.197, "positions_angstrom": {"Ca": [[9.431, 6.739, 10.485], [5.059, 3.815, 1.841], [9.408, 0.364, 6.443], [9.937, 10.237, 8.491], [5.469, 5.901, 5.39], [5.84, 7.627, 1.452], [4.245, 0.557, 8.525], [5.498, 1.771, 5.23], [8.402, 3.636, 8.12], [6.723, 8.011, 8.71], [9.477, 2.757, 3.622], [9.42, 5.922, 1.666], [9.466, 6.622, 6.136], [6.037, 0.131, 1.544], [5.614, 2.114, 11.506], [5.836, 11.085, 7.072], [5.446, 5.827, 11.329], [10.609, 3.356, 11.952], [5.298, 10.46, 3.454], [9.152, 10.068, 4.392], [9.583, 0.431, 10.166], [6.985, 11.773, 11.099]], "W": [[0.35, 2.31, 12.756], [3.506, 8.314, 12.245], [0.271, 4.955, 12.778], [13.107, 11.729, 1.789], [12.282, 10.317, 3.842], [11.978, 8.914, 6.097], [2.781, 3.723, 4.458], [7.665, 10.522, 0.835], [2.821, 12.474, 1.822], [13.11, 8.955, 1.782], [12.728, 1.051, 10.564], [9.037, 12.785, 0.076], [2.967, 1.462, 3.169], [3.031, 3.75, 9.629], [1.012, 5.684, 8.406], [3.22, 8.36, 4.619], [1.391, 8.035, 7.106], [0.786, 7.896, 4.138], [11.961, 7.546, 8.378], [12.552, 10.318, 12.863], [12.503, 6.207, 10.67], [2.291, 6.0, 5.784], [12.571, 6.246, 6.086], [12.189, 12.915, 8.343], [12.015, 11.585, 6.108], [11.643, 2.406, 8.427], [12.004, 8.909, 10.7], [5.952, 9.035, 11.803], [0.344, 5.014, 4.041], [0.868, 12.749, 4.192], [0.565, 1.031, 1.796], [0.158, 2.432, 3.983], [11.215, 1.311, 1.587], [12.585, 1.104, 6.134], [13.183, 10.198, 8.411], [0.344, 3.657, 10.117], [1.572, 12.457, 9.737], [2.897, 5.961, 0.471], [3.64, 6.041, 8.319], [2.266, 1.495, 5.808], [3.217, 12.349, 4.936], [2.219, 5.958, 11.013], [9.954, 10.659, 12.183], [11.532, 4.887, 8.375], [4.203, 10.7, 10.438], [2.006, 10.389, 3.178], [12.333, 3.798, 1.805], [1.064, 12.749, 12.558], [11.512, 13.159, 3.858], [1.815, 3.657, 1.795], [11.6, 7.352, 3.69], [2.642, 8.211, 1.793], [2.925, 5.977, 3.128], [8.526, 8.611, 12.805], [1.261, 8.011, 9.738], [4.006, 8.377, 7.034], [1.401, 12.465, 7.041], [3.057, 1.508, 0.435], [11.589, 7.346, 12.974], [10.419, 9.018, 1.483], [0.456, 6.331, 1.792], [12.219, 11.572, 10.604], [2.066, 10.389, 0.426], [11.598, 13.084, 12.776], [2.368, 1.541, 10.961], [1.227, 1.606, 8.404], [1.64, 10.217, 11.037], [2.803, 10.465, 8.132], [3.64, 12.561, 12.105], [3.279, 3.682, 7.076], [3.848, 8.283, 9.664], [11.503, 3.771, 5.915], [2.796, 3.755, 12.322], [1.243, 10.219, 5.707], [10.415, 11.598, 1.817], [0.667, 3.683, 6.714], [4.86, 10.613, 0.247], [0.872, 7.864, 12.614]]}}, "notes_on_the_results": {"known_limit": "A later test found that the cells of amorphous W₇₈Ca₂₂ have partly unmixed. On average, W is 98% of the atoms in a cell's richer half and 35% in the other, where a random mix would give about 85% and 71%. The means over the cells may therefore depend on their size, and needn't be a uniform film's."}, "run_times": ["tight r²SCAN relaxation in our DFT code, 6 runs (100 atoms): 48 to 87 s each on 16 vCPUs (AMD EPYC).", "r²SCAN relaxations in our DFT code at a strain of each sign, 16 runs (100 atoms): 68 to 186 s each on 16 vCPUs (AMD EPYC, Intel Xeon)."]}